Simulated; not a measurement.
{"formula": "K2MgZnF6", "space_group": "P4/mmm", "property": "band gap", "method": {"name": "HSE06, without phonons or spin–orbit coupling, but for the values that name the coupling", "program": "dft"}, "values": {"band_gap_eV": 7.65, "gap_type": "indirect", "valence_top_at": "A", "conduction_bottom_at": "Γ", "least_direct_gap_eV": 8.21, "least_direct_gap_at": "Γ", "band_gap_with_spin_orbit_eV": 7.64}, "structure": {"cell": {"a": 5.677, "c": 4.013}, "sites": [["K", "2e", 0, 0.5, 0.5], ["Mg", "1a", 0, 0, 0], ["Zn", "1c", 0.5, 0.5, 0], ["F", "1b", 0, 0, 0.5], ["F", "1d", 0.5, 0.5, 0.5], ["F", "4j", 0.2469, 0.2469, 0]], "relaxed_in": "r²SCAN", "starting_structure": "a calculated one, made by putting other elements into a structure from the Materials Project or the Crystallography Open Database and relaxing it with the learned potential PET-OMat"}, "ground_state": {"method": "r²SCAN", "program": "dft", "energy_above_hull_meV_per_atom": 1, "band_gap_eV": 5.94, "magnetic_order": "none"}, "notes_on_the_results": {"notes": ["The gap with spin–orbit coupling is HSE06's, less the 0.01 eV that the coupling takes from the gap in r²SCAN on this structure."], "on_the_method": {"known_error": "In our tests on 19 halides to which it gave over 6 eV, HSE06 was 2 eV narrower than the measured gap on average."}}, "run_times": {"this_property": ["HSE06 single point with band energies (10 atoms, 54 k-points, bands at 2 k-points): 9 s on 16 vCPUs (AMD EPYC).", "r²SCAN+SOC single point with band energies (10 atoms, 72 k-points, with a search for the band edges over many further k-points): 6 s on 16 vCPUs (AMD EPYC).", "Together these used 4.0 vCPU-minutes.", "Of these, the runs added for a study of the band edges with spin–orbit coupling (methods run: r²SCAN+SOC) used 96 vCPU-seconds.", "A calculation may also rest on runs that weren't added for it."]}}